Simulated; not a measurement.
{"formula": "HfCo2", "space_group": "Fd-3m", "property": "relaxed structure and ground state", "method": {"name": "PBE", "program": "VASP 6.6.1", "in_general": "The crystal is relaxed with density functional theory in VASP, a plane-wave PAW code, using PBE, a GGA functional, with spin. DFT starts from a learned potential's guess (PET-MAD or PET-OMat) where that lies near the starting structure, and from the starting structure too where the guess goes far. A few collinear magnetic orders are tried wherever a moment survives, and the relaxation keeps the starting symmetry unless such an order lowers it. All this is at 0 K, for perfectly ordered crystals, without zero-point energy, spin–orbit coupling, a Hubbard U or long-range dispersion forces. VASP gives the energies, forces and stresses, and our own optimiser moves the atoms and the cell, with the stress corrected for the finite cutoff."}, "caution": "Some of these results are doubtful; see the notes after them.", "values": {"volume_Å3_per_atom": 13.58, "density_g_per_cm3": 12.08, "formation_energy_eV_per_atom": -0.368, "band_gap_eV": 0.0, "magnetic_order": "ferromagnetic", "net_spin_moment_μB_per_formula_unit": 1.27, "largest_atomic_spin_moment_μB": 0.76}, "structure": {"origin_choice": 2, "cell": {"a": 6.883}, "sites": [["Hf", "8a", 0.125, 0.125, 0.125], ["Co", "16d", 0.5, 0.5, 0.5]], "relaxed_in": "PBE", "starting_structure": "a measured one from the Crystallography Open Database", "before_relaxation": {"space_group": "Fd-3m", "origin_choice": 2, "cell": {"a": 6.898}, "sites": [["Hf", "8a", 0.125, 0.125, 0.125], ["Co", "16d", 0.5, 0.5, 0.5]]}}, "measured": ["Measured at an unlisted temperature: a = 6.898 Å (Buschow et al., Journal of the Less-Common Metals 59, 61, 1978; COD 1524140). The relaxed volume is 0.7% smaller."], "notes_on_the_results": {"notes": ["Relaxed HfCo₂: space group Fd-3m, 6 atoms in the primitive cell, 13.58 Å³ per atom, 12.08 g/cm³", "Neighbours: Hf has 12 Co at 2.85 Å and 4 Hf at 2.98 Å. Co has 6 Co at 2.43 Å and 6 Hf at 2.85 Å [icosahedron].", "Formation energy: −0.368 eV per atom, from hcp Hf (space group P6_3/mmc) and ferromagnetic hcp Co (space group P6_3/mmc).", "Magnetism: ferromagnetic, with a net moment of 1.27 μB per formula unit (μ₀M = 0.362 T). The moments within atomic spheres, whose radii are about 0.4 of each atom's shortest bond and so grow with it, are Hf −0.12, Co 0.76 μB. DFT often gives a metal weak moments that the real one lacks, so these may not be real.", "This is the lowest state found from six collinear starts. On the structure relaxed from parallel spins, rougher runs with fewer k-points give the states these energies in meV per Co: parallel, 0; no moments, +7.3. With each relaxed and with the full k-points, the best other state lies 7.5 meV per Co higher.", "Band gap (PBE): none, so it is a metal. The density of states at the Fermi level, averaged over about 0.1 eV, is 1.39 per eV per atom. Its spin polarisation is 49%, in favour of the minority spin."]}, "run_times": {"this_calculation": ["VASP, PBE single point, 11 runs: from 23 s (6 atoms, 4×4×4 k-mesh, spin-polarised, light settings) to 7.0 min (12 atoms, 256 k-points, spin-polarised, light settings) on 16 vCPUs, summing to 26 min.", "The learned potential PET-OMat, finite-difference Hessian to precondition DFT's relaxation, 2 runs (6 atoms): 8 s each on 4 vCPUs (AMD EPYC).", "VASP, PBE relaxation, 2 runs (6 atoms, 6×6×6 k-mesh, 3 steps): 73 s and 6.0 min (spin-polarised) on 16 vCPUs (AMD EPYC).", "VASP, PBE single point with band energies (6 atoms, 8×8×8 k-mesh, bands at 68 k-points, spin-polarised): 2.5 min on 16 vCPUs (AMD EPYC).", "Together these used 9.5 vCPU-hours."]}}